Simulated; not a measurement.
{"formula": "YPd4Si2", "space_group": "P4_2/mnm", "property": "Bader charges", "method": {"name": "r²SCAN, with Bader's analysis of the density", "program": "our DFT code", "known_error": "In our tests on over 100 crystals, our DFT code's and VASP's mean charges of an element differed by 0.01 e in the median, and by about 0.3 e at most, in perchlorates, where our DFT code's match a calculation with all the electrons."}, "notes": ["A Bader charge is not an oxidation state: in a salt it's usually smaller, and in an alloy it also counts how the atoms share the space.", "Our own script averages the atoms' charges, and gives any maximum of the density on a bond between two like atoms of a non-metal or metalloid to those atoms.", "Electrons between the atoms, as in an electride, count as an atom's unless the density has a maximum there."], "values": {"mean_charges_e": {"Y": 1.8, "Pd": -0.64, "Si": 0.38}, "mean_basin_volumes_Å3": {"Y": 14.8, "Pd": 18.0, "Si": 13.5}}, "structure": {"cell": {"a": 7.83, "c": 3.709}, "sites": [["Y", "2a", 0, 0, 0], ["Pd", "8i", 0.1795, 0.5739, 0], ["Si", "4f", 0.2733, 0.2733, 0]], "relaxed_in": "r²SCAN", "starting_structure": "a calculated one from the Alexandria database"}, "ground_state": {"method": "r²SCAN", "program": "our DFT code", "energy_above_hull_meV_per_atom": 32, "magnetic_order": "none"}, "run_times": {"this_property": ["Our DFT code, r²SCAN single point with Bader charges (14 atoms, 400 k-points): 54 s on 4 vCPUs (Intel Xeon)."]}}